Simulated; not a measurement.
{"formula": "KCu2InF8", "space_group": "I422", "property": "orbital make-up of the electronic states", "method": {"name": "r²SCAN+U (U = 3 eV on Cu), with Löwdin's projections of the states", "program": "our DFT code", "known_error": "In our tests on eleven compounds of Cr to Ni, VASP's U, which acts on other orbitals than our DFT code's, gave the d states 1 to 9 points more of the valence edge, in one made the lowest empty state another band's, and moved the d states' centre up by up to 0.4 eV and the anion's p down by up to 0.6 in the five where those were compared, while another choice of orbitals often changes a share by 10 to 60% of itself."}, "notes": ["Our DFT code projects the states on free atoms' orbitals, made orthogonal by Löwdin's method, and our own script averages over energy, so counts and shares are approximate.", "A shell's centre is the mean energy of the middle 80% of its filled states, over all its element's atoms, and its marks are the means around their 10% and 90% points. Its count includes its share of the bonds, so a formally empty shell has one too.", "What a shell has below the lowest energy that is counted, as in the 2s bands of N, O and F, is left out, so its count can be short.", "Energies are from the valence-band top, and states are counted down to −12 eV, or −17 for K 3p and In 5s. A shell may have gaps between its marks, so its centre is a mean and needn't be a level. Weight in a distant band can pull a mark far out, and the centre too.", "The U lowers the filled states of the shell that it acts on and raises the empty ones, so these figures depend on its size.", "The shares of the highest filled and the lowest empty state are means over any states that are degenerate with them. Those within 0.3 eV can differ, since a flatter band nearby can outweigh that state.", "The rest of the states lies in shells that aren't named, such as most elements' outer s, or in no orbital, as between the atoms. Most metals' empty p shells aren't projected on, so their neighbours' counts and shares take in part of that weight.", "These states are calculated without spin–orbit coupling, which would split In 5p.", "The remaining notes are on the crystal's structure and ground state.", "In our tests on five chlorides and bromides, the gap in r²SCAN with a U was up to 1.5 eV too narrow. We have tested no fluoride, whose gap may be several eV too narrow.", "r²SCAN+U can choose the wrong magnetic order, or give one to a crystal that really has none."], "caution": "The crystal's structure or ground state is in some doubt; see the notes after the results.", "values": {"filled_shells": {"K 3p": {"electrons_per_atom": 6.0, "centre_eV": -9.09, "lower_mark_eV": -9.2, "upper_mark_eV": -8.9}, "Cu 3d": {"electrons_per_atom": 9.1, "centre_eV": -2.22, "lower_mark_eV": -4.4, "upper_mark_eV": -0.5}, "In 5s": {"electrons_per_atom": 0.4, "centre_eV": -4.97, "lower_mark_eV": -5.7, "upper_mark_eV": -2.6}, "In 5p": {"electrons_per_atom": 0.5, "centre_eV": -3.33, "lower_mark_eV": -4.8, "upper_mark_eV": -1.5}, "F 2p": {"electrons_per_atom": 5.7, "centre_eV": -2.06, "lower_mark_eV": -4.2, "upper_mark_eV": -0.6}}, "shares_within_0.3_eV_of_the_valence_band_top_percent": {"F 2p": 66, "Cu 3d": 31, "the rest": 2}, "shares_within_0.3_eV_of_the_conduction_band_bottom_percent": {"Cu 3d": 76, "F 2p": 19, "In 5s": 1, "the rest": 3}, "shares_of_the_highest_filled_state_percent": {"F 2p": 70, "Cu 3d": 27, "the rest": 2}, "shares_of_the_lowest_empty_state_percent": {"Cu 3d": 75, "F 2p": 19, "In 5s": 2, "the rest": 3}}, "structure": {"cell": {"a": 5.574, "c": 9.991}, "sites": [["K", "2a", 0, 0, 0], ["Cu", "4d", 0, 0.5, 0.25], ["In", "2b", 0, 0, 0.5], ["F", "16k", 0.1434, 0.2961, 0.6209]], "relaxed_in": "r²SCAN+U (U = 3 eV on Cu)", "starting_structure": "a calculated one, made by putting other elements into a structure from the Materials Project or the Crystallography Open Database and relaxing it with the learned potential PET-OMat"}, "ground_state": {"method": "r²SCAN+U", "program": "our DFT code", "energy_above_hull_meV_per_atom": 32, "magnetic_order": "antiferromagnetic"}, "notes_on_the_results": {"notes": ["The highest energy at which K 3p holds most of the states is −9.04 eV, and the next band begins 3.30 eV above that.", "The remaining notes are on the crystal's structure and ground state.", "The electrons with a U may settle in several states, and this is the lowest that a search found in this cell."]}, "run_times": {"this_property": ["Our DFT code, r²SCAN+U single point with density of states (24 atoms, 75 k-points, 600-point k-mesh for the density of states, spin-polarised): 3.0 min on 16 vCPUs (Intel Xeon)."]}}